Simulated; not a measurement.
{"formula": "BaCu2Sn2", "space_group": "I4/mmm", "property": "Mössbauer parameters", "of": {"nucleus": "119Sn"}, "method": {"name": "r²SCAN", "program": "dft", "known_error": "In our tests its isomer shifts missed 27 measured ones by 0.12 mm/s on average, and its splittings were typically a quarter off, and too large for tin(II)."}, "notes": ["The parameters are for atoms at rest. Velocities are for the γ ray of 23.87 keV. The splitting has the sign of eQVzz, for the excited level's tabulated quadrupole moment Q of −132 mb (Stone, IAEA, INDC(NDS)-0833, 2021).", "The isomer shift is against CaSnO₃ or SnO₂, from the density at the nucleus by a straight line that is fitted to the measured shifts of 27 sites. How well it ranks similar crystals hasn't been tested.", "Spin–orbit coupling is left out, which can move the gradients at and beside Sn. In our tests it moved some heavy elements' by next to nothing, and Bi's in Bi₂Se₃ by over half."], "caution": "The crystal's structure or ground state is in some doubt; see the notes after the results.", "structure": {"cell": {"a": 4.646, "c": 11.079}, "sites": [["Ba", "2a", 0, 0, 0], ["Cu", "4d", 0, 0.5, 0.25], ["Sn", "4e", 0, 0, 0.3628]], "relaxed_in": "r²SCAN", "starting_structure": "a calculated one from the Open Quantum Materials Database"}, "values": {"sites": {"Sn": {"isomer_shift_mm_per_s": 1.97, "quadrupole_splitting_mm_per_s": -1.11, "Vzz_1e21_V_per_m2": 13.4, "asymmetry": 0, "Vzz_axis": "along c"}}}, "ground_state": {"method": "r²SCAN", "program": "dft", "energy_above_hull_meV_per_atom": 56, "magnetic_order": "none"}, "notes_on_the_results": {"notes": ["By Löwdin's projections, Sn's valence shell holds 1.47 s and 3.07 p electrons, of which the p orbital along the axis of Vzz holds 0.88 electrons, and the two across it 1.09 each on average. These counts move charge from anions to cations, so they compare only between sites with like neighbours, and to about 0.03 electron. In our tests such counts followed large changes of a gradient, but not always those of about 10%. In a few test crystals an s electron was worth about +3.6 mm/s of shift, and a p electron −0.4.", "The remaining notes are on the crystal's structure and ground state.", "Another structure of this formula, one built by analogy with a form of SrCu₂Sn₂, in space group C2/m, lies 20 meV per atom below the crystal."]}, "run_times": {"this_property": ["r²SCAN single point with electric field gradients (5 atoms, 3,888 k-points): 12 s on 16 vCPUs (AMD EPYC).", "r²SCAN single point with electric field gradients (5 atoms, 1,600 k-points): 18 s on 4 vCPUs (AMD EPYC).", "r²SCAN single point (5 atoms, 864 k-points): 16 s on 4 vCPUs (AMD EPYC).", "Together these used 5.5 vCPU-minutes."]}}